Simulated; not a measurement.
{"formula": "DyAgGe", "space_group": "P-62m", "property": "plasma frequency and Fermi velocity", "method": {"name": "r²SCAN", "program": "Our DFT code and BoltzTraP2 26.3.1", "known_error": "In our tests on 28 metals, its plasma frequencies missed the measured ones by 13% in the median and were mostly too high, most of all in the magnets Fe and FeSn, at 1.7 and 2.6 times the measured."}, "notes": ["BoltzTraP2 interpolated the bands from 592 irreducible k-points. The sums over the Fermi surface are at 300 K, without spin–orbit coupling. The plasma frequency is Drude's, unscreened. All electrons are taken to have one mean free path λ, which isn't calculated. Correlations that make electrons heavier are left out.", "The remaining notes are on the crystal's structure and ground state.", "Dy is calculated as trivalent, with its 4f electrons held in the core, so their moment and levels are left out. Its PAW file is pslibrary's, regenerated with an added f projector that was set by agreement with VASP."], "caution": "Some of these results are doubtful; see the notes after them.", "structure": {"cell": {"a": 7.124, "c": 4.192}, "sites": [["Dy", "3f", 0.415, 0, 0], ["Ag", "3g", 0.7486, 0, 0.5], ["Ge", "1a", 0, 0, 0], ["Ge", "2d", "1/3", "2/3", 0.5]], "relaxed_in": "r²SCAN", "starting_structure": "a measured one from the Crystallography Open Database"}, "values": {"plasma_frequency_eV": 1.35, "rms_fermi_velocity_1e5_m_per_s": 3.93, "resistivity_times_mean_free_path_1e-16_ohm_m2": 115, "lowest_plasma_frequency_eV": 0.89, "highest_plasma_frequency_eV": 1.97, "resistivity_times_mean_free_path_along_best_axis_1e-16_ohm_m2": 58.7, "resistivity_times_mean_free_path_along_worst_axis_1e-16_ohm_m2": 222}, "ground_state": {"method": "r²SCAN", "program": "our DFT code", "energy_above_hull_meV_per_atom": 0, "magnetic_order_without_4f_moments": "none"}, "notes_on_the_results": {"notes": ["The plasma frequency is 0.89 eV in the ab plane and 1.97 along c, with a root mean square of 1.35. On their own k-mesh, these sums have 0.092 states per eV and atom at the Fermi level.", "The resistivity times λ is 222 × 10⁻¹⁶ Ω m² in the ab plane and 58.7 along c, with a harmonic mean of 115.", "In this method it has few carriers, whose number rests on a slight overlap of the bands, so these figures are only rough.", "The remaining notes are on the crystal's structure and ground state.", "Learned potentials relaxed some other structures of this formula and put them higher, and DFT didn't calculate them, so one may still be lower."]}, "run_times": {"this_property": ["Our DFT code, r²SCAN single point with band energies, 2 runs (9 atoms, 360 k-points): 27 s (bands at 48 k-points) and 37 s (bands at 108 k-points) on 4 vCPUs (AMD EPYC).", "Our DFT code, r²SCAN single point with band energies, 5 runs (9 atoms, 360 k-points): from 18 s (bands at 252 k-points) to 28 s (bands at 592 k-points) on 16 vCPUs (AMD EPYC), summing to 1.8 min.", "BoltzTraP2, band interpolation and Boltzmann transport, 4 runs (9 atoms): from 3 s (5 bands, 48 irreducible k-points) to 5 s (6 bands, 592 irreducible k-points) on 4 vCPUs (AMD EPYC), summing to 14 s.", "Together these used 34 vCPU-minutes."]}}